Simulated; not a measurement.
{"formula": "BiOBr", "space_group": "P4/nmm", "property": "the band gap in LAK, TASK, mTASK or HLE17, semilocal stand-ins for a hybrid", "method": {"name": "a meta-GGA made for gaps, starting from the crystal as relaxed in r²SCAN+rVV10", "program": "VASP 6.6.1", "settings": {"functional": "LAK"}, "run_in": "LAK", "in_general": "Each meta-GGA is self-consistent on the ground state's structure and magnetic order, without spin–orbit coupling. In our tests against measured gaps, mean errors for s–p semiconductors and wide-gap insulators were: TASK +0.1 and −0.5 eV, mTASK +0.4 and +0.5, LAK −0.2 and −2.4, HLE17 −0.3 and −1.7, and r²SCAN −0.6 and −2.5. All were low for oxides with empty d shells, and TASK averaged −0.7 in oxides and fluorides. VASP gives the levels, and our own scripts find the band edges. Any check in GPAW calls Libxc through a wrapper of our own for LAK and HLE17, and makes some of its PAW files afresh."}, "structure": {"origin_choice": 2, "cell": {"a": 3.919, "c": 8.161}, "sites": [["Bi", "2c", 0.25, 0.25, 0.1525], ["O", "2a", 0.75, 0.25, 0], ["Br", "2c", 0.25, 0.25, 0.6576]], "relaxed_in": "r²SCAN+rVV10", "starting_structure": "a measured one from the Crystallography Open Database"}, "values": {"band_gap_in_LAK_in_eV": 2.82, "excess_of_the_least_direct_gap_over_the_band_gap_in_LAK_in_eV": 0.22}, "notes_on_the_results": {"notes": ["Band gap in LAK, by VASP, on the structure that r²SCAN+rVV10 gave: 2.82 eV, indirect, from a point near k = (0.4, 0, 0.5) to Z. The least direct gap is 3.04 eV, at Z. Here k is in the reciprocal axes of the conventional cell.", "Band gap in r²SCAN+rVV10 itself, by our DFT code in the ground state: 2.51 eV, indirect, from a point near k = (0.4, 0, 0.5) to Z."]}, "run_times": {"this_calculation": ["VASP, LAK ground state and band-edge search (6 atoms, 64 k-points): 83 s on 16 vCPUs (Intel Xeon)."]}}